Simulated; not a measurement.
{"material": "amorphous SiO₂/largely crystalline HfO₂ with an oxide layer of 75% Lu and 25% Pm", "family": "dipole layers between amorphous silica and largely crystalline hafnia", "design": {"dopant": "Pm", "codopant": "Lu", "share": 75}, "added_cations_1e14_per_cm2": {"Lu": 5.44, "Pm": 1.81}, "method": "Learned potentials made this structure. NEP89 quenched the two films, and PET-MAD relaxed them, and then, with every mass set to 25 u, melted the middle of the stack at 5000 K, held it at 3200 K for 4.5 ps, cooled it to 1400 K in 9 ps and then to 100 K, and relaxed it. r²SCAN in our DFT code at 500 eV (PAW, Γ point, dipole correction) then relaxed it for up to 12 steps, towards 0.12 eV/Å. Atoms tagged 0 stayed where the potentials put them, and those tagged 2 moved as one body. The undoped stacks' and crystalline oxides' values were calculated beforehand in our DFT code, with the same PAW files. A threshold shift is the vacuum step of a blank, which is the same stack with a layer of HfO₂, less this stack's. The learned potential is poor for open 4f shells, so it melted La in place of Pm, and only the DFT relaxation tells the two apart. There Pm is trivalent, with its 4f electrons held in the core, so their levels are left out of the gap.", "check_against_measurements": "This method missed its check: for six elements, differences between mean shifts were 0.32 V off, where 0.25 was allowed and predicting no change gives 0.44. That supports a large change's direction, and not its size. The other quantities are unchecked. No measured shift was compared for Lu. No measured shift was compared for Pm.", "limits": "There is no silicon channel, gate metal or fixed charge, and the layer was put at the interface by hand. The potentials have no explicit long-range electrostatics. PET-MAD's energies favour large dipoles more than r²SCAN's do, so it probably exaggerates differences between layers. The slab's free faces can set its gap. The melt's height is fixed by an assumed volume for each oxide, which the added thickness mostly repeats.", "note": "This is one small glass. Its step scatters from glass to glass by 0.6 to 1.2 V, depending on the layer, so only the mean of many is a prediction. A state's shares are as our DFT code divides it among the atoms, and another division would give other shares.", "caution": "Some of these results are doubtful; see the notes after them.", "zero_of_the_shifts": "The blank only adds HfO₂ to HfO₂, which should shift nothing, yet its vacuum step lies 0.26 ± 0.05 V from that of the stack with no layer, for an unknown cause. So the zero of these shifts is unsure by about that much, and those from the blank were mostly more negative than the measured ones.", "threshold_shift_of_all_cells_V": {"mean": -0.288, "standard_error": 0.068, "cells": 128, "mean_from_the_stack_with_no_layer": -0.024}, "r2SCAN": {"vacuum_step_hafnia_less_silica_eV": -1.151, "slab_gap_eV": 4.014, "highest_filled_state_shares": {"Si": 0.02, "O": 0.88, "Hf": 0.01, "Lu": 0.09, "Pm": 0.0}, "lowest_empty_state_shares": {"Si": 0.05, "O": 0.57, "Hf": 0.05, "Lu": 0.24, "Pm": 0.1}, "threshold_shift_V": -0.781, "largest_force_left_eV_per_angstrom": 0.104, "dopants": {"Lu": {"effective_coordination_number": 5.51, "oxygen_bond_angstrom": 2.218, "share_of_its_oxygens_on_Si": 0.45, "share_of_its_oxygens_on_Hf": 0.69}, "Pm": {"effective_coordination_number": 5.33, "oxygen_bond_angstrom": 2.341, "share_of_its_oxygens_on_Si": 0.5, "share_of_its_oxygens_on_Hf": 0.5}}, "Si_O_Si_bridges": 39, "oxygens_on_one_Si": 18, "O_O_bonds": 0}, "structure_from_the_learned_potentials": {"cell_angstrom": [10.5, 10.5, 29.0], "elements": "Si O O O O Si Si O O O Si O Si O O Si Si O Si Si O O O O O O O Si O O Si O O O O O O O Si O Si Si O O Si O Si O O O O Si O O O O Si O O O Si O O Si O O Si O O Si Si Si O Hf Hf O O O O O O O O Hf O Hf O O O O O Hf O Hf O Hf O O O O O Hf Hf O O Hf Hf O O O O O Hf Hf O O O O Hf Hf O O O O Hf Hf O O O O Hf Hf O O Hf Hf O Hf Hf O O O Hf O Lu Pm O Lu O Lu O O Lu O O O Pm O O O O O Lu Lu", "tags": "00000101101101110010101010110010110000110110010101101101111000011010010022122212111111222121212112212111221211122211112212211211122222211221221111111111111111111111", "positions_angstrom": [[2.89, 8.423, 5.753], [7.888, 6.806, 6.102], [8.286, 2.009, 7.08], [9.665, 8.575, 5.605], [4.387, 8.602, 5.178], [9.389, 2.938, 11.57], [6.776, 9.222, 8.635], [4.326, 4.023, 9.446], [2.218, 5.374, 15.504], [8.072, 8.752, 7.771], [10.321, 9.159, 16.352], [10.428, 6.662, 10.389], [1.938, 3.24, 6.82], [7.16, 0.143, 11.852], [6.242, 3.466, 13.639], [9.16, 5.711, 9.96], [1.843, 8.073, 8.294], [3.144, 2.26, 6.341], [6.928, 7.483, 11.2], [1.388, 6.0, 6.295], [8.138, 2.269, 10.786], [4.971, 0.527, 5.588], [9.451, 10.44, 13.221], [1.742, 9.541, 5.396], [7.739, 6.186, 10.601], [8.966, 5.626, 8.29], [6.4, 8.267, 9.849], [5.849, 1.971, 14.165], [0.643, 9.047, 7.753], [0.4, 2.81, 6.516], [0.154, 0.695, 10.074], [2.182, 4.626, 6.057], [2.061, 7.048, 12.261], [9.396, 2.868, 13.21], [7.006, 9.18, 5.343], [5.868, 2.868, 6.032], [1.496, 6.551, 7.827], [10.315, 5.756, 5.998], [8.621, 9.852, 11.978], [7.05, 0.234, 9.246], [8.16, 8.385, 6.177], [7.036, 1.119, 10.592], [5.681, 2.102, 10.513], [10.125, 0.452, 6.125], [8.85, 5.644, 6.666], [1.598, 0.126, 10.443], [0.329, 9.528, 6.215], [2.134, 7.927, 9.857], [4.987, 1.571, 8.092], [0.154, 1.998, 11.135], [4.639, 5.023, 15.474], [9.874, 1.693, 7.097], [8.123, 8.315, 11.969], [1.427, 8.83, 16.197], [2.157, 7.042, 5.318], [5.61, 7.25, 12.103], [1.524, 6.708, 10.789], [2.843, 2.776, 10.962], [2.188, 5.261, 10.39], [5.635, 9.435, 7.508], [4.702, 1.822, 6.499], [6.578, 3.609, 8.394], [3.113, 8.473, 7.37], [3.577, 6.173, 15.883], [9.543, 4.343, 10.777], [1.97, 3.516, 8.405], [2.706, 3.873, 9.79], [10.328, 1.296, 8.582], [8.047, 4.34, 6.202], [5.355, 2.823, 9.072], [7.188, 3.207, 6.924], [5.518, 9.542, 5.895], [3.401, 2.078, 21.994], [10.4, 0.608, 23.388], [8.964, 1.357, 14.679], [6.896, 2.078, 21.999], [5.145, 4.565, 23.764], [5.151, 7.007, 23.815], [1.853, 5.877, 19.654], [5.152, 9.815, 23.761], [9.343, 8.072, 15.763], [8.694, 8.702, 20.226], [6.8, 0.846, 18.292], [3.244, 9.969, 19.712], [3.841, 7.587, 15.132], [1.736, 2.273, 18.12], [10.397, 4.606, 21.807], [10.395, 7.329, 22.002], [10.405, 9.857, 21.803], [6.93, 8.495, 18.206], [1.653, 9.812, 23.758], [3.438, 4.61, 19.65], [3.398, 4.607, 21.809], [5.063, 1.322, 17.402], [10.398, 2.081, 22.001], [6.761, 4.79, 19.592], [4.028, 1.118, 19.068], [3.398, 7.327, 22.005], [8.646, 4.566, 23.763], [8.405, 3.371, 20.056], [6.902, 7.325, 21.996], [3.13, 3.409, 15.576], [8.418, 2.294, 18.298], [1.856, 3.264, 20.017], [1.652, 1.754, 23.811], [3.401, 0.608, 23.386], [3.249, 9.697, 15.838], [8.644, 7.01, 23.822], [5.019, 6.103, 19.848], [3.139, 9.801, 13.817], [5.13, 3.54, 20.22], [3.404, 9.852, 21.804], [6.899, 5.859, 23.391], [8.647, 3.196, 22.29], [1.278, 2.951, 16.136], [5.163, 8.963, 20.071], [8.564, 2.711, 16.17], [1.601, 8.652, 20.139], [6.897, 0.61, 23.39], [8.648, 8.445, 22.287], [6.721, 3.434, 17.997], [1.646, 4.562, 23.763], [8.652, 9.818, 23.755], [6.363, 6.009, 17.66], [5.164, 7.487, 18.439], [1.648, 8.443, 22.287], [8.91, 0.662, 19.461], [1.444, 0.511, 19.101], [9.462, 10.185, 10.594], [5.146, 1.759, 23.817], [5.147, 3.198, 22.289], [5.151, 8.444, 22.288], [1.642, 7.004, 23.817], [6.899, 9.855, 21.806], [10.394, 5.858, 23.393], [7.132, 9.847, 19.636], [0.031, 5.981, 17.63], [1.649, 3.196, 22.287], [3.395, 5.857, 23.394], [8.452, 5.883, 19.4], [8.646, 1.758, 23.816], [6.899, 4.603, 21.808], [10.369, 9.854, 19.734], [3.384, 3.523, 17.804], [6.64, 4.389, 16.057], [10.339, 4.764, 15.656], [2.958, 1.124, 16.537], [4.573, 3.399, 12.239], [4.79, 1.463, 13.044], [1.606, 7.375, 18.206], [5.089, 10.122, 16.449], [10.346, 3.037, 18.273], [8.459, 6.997, 17.477], [8.295, 5.554, 15.876], [3.434, 8.813, 18.078], [2.97, 3.191, 13.631], [2.189, 1.067, 12.441], [9.961, 0.216, 16.032], [10.232, 8.809, 18.014], [5.145, 2.423, 15.637], [3.564, 6.415, 17.491], [7.061, 0.99, 14.527], [10.35, 4.832, 19.576], [3.783, 7.923, 13.012]]}, "structure_after_r2SCAN": {"cell_angstrom": [10.5, 10.5, 29.0], "elements": "Si O O O O Si Si O O O Si O Si O O Si Si O Si Si O O O O O O O Si O O Si O O O O O O O Si O Si Si O O Si O Si O O O O Si O O O O Si O O O Si O O Si O O Si O O Si Si Si O Hf Hf O O O O O O O O Hf O Hf O O O O O Hf O Hf O Hf O O O O O Hf Hf O O Hf Hf O O O O O Hf Hf O O O O Hf Hf O O O O Hf Hf O O O O Hf Hf O O Hf Hf O Hf Hf O O O Hf O Lu Pm O Lu O Lu O O Lu O O O Pm O O O O O Lu Lu", "tags": "00000101101101110010101010110010110000110110010101101101111000011010010022122212111111222121212112212111221211122211112212211211122222211221221111111111111111111111", "positions_angstrom": [[2.89, 8.423, 5.753], [7.888, 6.806, 6.102], [8.286, 2.009, 7.08], [9.665, 8.575, 5.605], [4.387, 8.602, 5.178], [9.392, 2.882, 11.477], [6.776, 9.222, 8.635], [4.338, 4.069, 9.396], [1.638, 5.236, 15.039], [8.072, 8.752, 7.771], [9.772, 9.04, 15.911], [10.436, 6.629, 10.353], [1.938, 3.24, 6.82], [7.15, 0.164, 11.799], [6.057, 3.192, 13.494], [9.18, 5.666, 9.934], [1.843, 8.073, 8.294], [3.144, 2.26, 6.341], [6.92, 7.401, 11.15], [1.388, 6.0, 6.295], [8.179, 2.236, 10.629], [4.971, 0.527, 5.588], [9.39, 10.404, 13.136], [1.742, 9.541, 5.396], [7.764, 6.114, 10.592], [8.966, 5.626, 8.29], [6.408, 8.221, 9.817], [5.504, 1.709, 13.988], [0.643, 9.047, 7.753], [0.4, 2.81, 6.516], [0.114, 0.614, 10.025], [2.182, 4.626, 6.057], [2.007, 6.967, 12.235], [9.22, 2.89, 13.102], [7.006, 9.18, 5.343], [5.868, 2.868, 6.032], [1.496, 6.551, 7.827], [10.315, 5.756, 5.998], [8.576, 9.802, 11.895], [7.021, 0.228, 9.223], [8.16, 8.385, 6.177], [7.016, 1.143, 10.541], [5.696, 2.146, 10.503], [10.125, 0.452, 6.125], [8.85, 5.644, 6.666], [1.552, -0.005, 10.269], [0.329, 9.528, 6.215], [2.176, 7.853, 9.847], [4.987, 1.571, 8.092], [0.141, 1.872, 11.153], [4.08, 4.8, 14.852], [9.874, 1.693, 7.097], [8.067, 8.276, 11.925], [0.87, 8.802, 15.682], [2.157, 7.042, 5.318], [5.599, 7.093, 12.013], [1.522, 6.64, 10.752], [2.899, 2.624, 10.764], [2.206, 5.181, 10.434], [5.635, 9.435, 7.508], [4.702, 1.822, 6.499], [6.578, 3.609, 8.394], [3.113, 8.473, 7.37], [3.052, 5.929, 15.423], [9.616, 4.286, 10.701], [1.97, 3.516, 8.405], [2.738, 3.838, 9.744], [10.328, 1.296, 8.582], [8.047, 4.34, 6.202], [5.348, 2.837, 9.067], [7.188, 3.207, 6.924], [5.518, 9.542, 5.895], [2.782, 1.817, 21.457], [9.781, 0.346, 22.85], [8.607, 1.279, 14.476], [6.277, 1.816, 21.461], [4.526, 4.304, 23.227], [4.532, 6.745, 23.278], [1.219, 5.627, 19.122], [4.533, 9.553, 23.223], [8.736, 8.067, 15.232], [8.071, 8.4, 19.701], [6.065, 0.79, 18.216], [2.609, 9.669, 19.182], [3.492, 7.416, 14.934], [1.139, 1.968, 17.712], [9.778, 4.344, 21.27], [9.776, 7.068, 21.464], [9.787, 9.595, 21.266], [6.318, 8.292, 17.637], [1.034, 9.55, 23.221], [2.852, 4.415, 19.135], [2.779, 4.345, 21.271], [4.472, 1.494, 17.263], [9.779, 1.819, 21.464], [6.168, 4.564, 19.063], [3.129, 0.946, 18.618], [2.78, 7.065, 21.467], [8.027, 4.304, 23.225], [7.761, 3.12, 19.56], [6.284, 7.064, 21.458], [2.499, 3.165, 15.221], [7.831, 2.033, 17.874], [1.299, 3.035, 19.513], [1.034, 1.492, 23.273], [2.782, 0.346, 22.848], [2.788, 9.629, 15.58], [8.025, 6.748, 23.284], [4.462, 5.87, 19.347], [2.997, 9.675, 13.567], [4.518, 3.257, 19.646], [2.786, 9.59, 21.266], [6.28, 5.598, 22.854], [8.028, 2.934, 21.752], [0.612, 2.865, 15.79], [4.534, 8.693, 19.533], [8.102, 2.704, 15.827], [1.016, 8.36, 19.608], [6.278, 0.348, 22.852], [8.029, 8.184, 21.749], [6.08, 3.181, 17.476], [1.027, 4.3, 23.226], [8.034, 9.557, 23.217], [5.791, 5.782, 17.126], [4.589, 7.238, 17.898], [1.029, 8.181, 21.749], [8.31, 0.31, 18.855], [0.779, 0.149, 18.503], [9.419, 10.098, 10.514], [4.527, 1.497, 23.28], [4.529, 2.936, 21.752], [4.532, 8.182, 21.75], [1.023, 6.743, 23.279], [6.28, 9.594, 21.269], [9.775, 5.596, 22.855], [6.51, 9.571, 19.128], [-0.57, 5.702, 17.062], [1.03, 2.934, 21.75], [2.777, 5.596, 22.857], [7.857, 5.615, 18.825], [8.028, 1.497, 23.279], [6.281, 4.342, 21.27], [9.744, 9.518, 19.205], [2.911, 3.248, 17.344], [6.164, 4.224, 15.553], [9.789, 4.605, 15.073], [2.29, 1.064, 15.974], [4.317, 3.442, 12.222], [4.514, 1.337, 12.764], [1.01, 7.072, 17.636], [4.499, 10.22, 16.339], [9.759, 2.649, 17.985], [7.902, 6.819, 16.886], [7.758, 5.455, 15.247], [2.838, 8.52, 17.531], [2.513, 2.967, 13.288], [2.224, 0.897, 12.207], [9.388, 0.143, 15.926], [9.67, 8.442, 17.508], [4.617, 2.234, 15.296], [3.012, 6.032, 17.06], [6.715, 0.747, 14.404], [9.751, 4.57, 19.026], [3.764, 7.839, 12.863]]}, "notes_on_the_results": {"known_limit": "Where our DFT code holds a lanthanide's 4f shell in the core, it uses pslibrary's PAW files with an added f projector. That projector was set by agreement with VASP, so a repeat in VASP isn't wholly independent. "}, "run_times": ["melt and quench of 2 cells with the learned potential PET-MAD, 64 runs (164 atoms): 2,552 to 5,030 s each on 4 vCPUs (AMD EPYC, Intel Xeon).", "r²SCAN relaxation in our DFT code, 128 runs (164 atoms): 147 to 1,136 s each on 16 vCPUs (AMD EPYC, Intel Xeon).", "HSE06 single point in our DFT code, 4 runs (164 atoms): 464 to 1,301 s each on 16 vCPUs (AMD EPYC, Intel Xeon)."]}